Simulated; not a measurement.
{"series": "The ions of RuSₙ, in the gas", "what_changes": "the number of S ligands, n", "about": "These values are gathered from the members' own records, and the series may have further members that aren't given here. A pair of members is compared in the methods that have both. The methods disagree on it if two put it in opposite orders, each by more than any stated margin, and it's otherwise too close to tell if one is within that margin. Signs are counted likewise. A percentage is null where the mean size is within the margin. Agreement between methods doesn't show that they're right.", "quantities": [{"quantity": "the vertical ionisation energy, in eV", "methods_and_checks": ["Single points in PySCF, in a triple-zeta basis with diffuse functions (quadruple zeta for CCSD(T)), on ωB97X-D3(BJ) structures, with a shared spin–orbit shift and, unless the value is vertical, zero-point energy. A member may never have been made. The check that follows covers only the members that are marked as within it. On 24 measured vertical ionisation energies of transition metals' compounds (d⁰ and d¹⁰ halides and oxides, metallocenes and two carbonyls), ωB97M-V is off by a mean of 0.22 eV (2.3%), which passes the limit of 5% that was set beforehand, as do its trends."], "members": [{"member": "RuS", "ωB97M-V": 8.37, "PBE0-D3(BJ)": 8.33, "r²SCAN-D4": 8.39, "B2GP-PLYP-D3(BJ)": 8.42, "CCSD(T)": 8.31}, {"member": "RuS2", "note": "The double hybrid lies 0.69 eV outside the other functionals' range for this value. Either side may be wrong, as where one determinant describes a species badly. In the reference determinant of CCSD(T), RuS2⁺ at the neutral's structure is a mixture of spins (⟨S²⟩ is 1.91, against 0.75 for a pure doublet), which makes CCSD(T) and B2GP-PLYP-D3(BJ) less sure. Its own record has more doubts.", "ωB97M-V": 8.73, "PBE0-D3(BJ)": 8.67, "r²SCAN-D4": 8.55, "B2GP-PLYP-D3(BJ)": 9.42, "CCSD(T)": 8.86}, {"member": "RuS3", "note": "In the reference determinant of CCSD(T), RuS3⁺ at the neutral's structure is a mixture of spins (⟨S²⟩ is 1.29, against 0.75 for a pure doublet), which makes CCSD(T) and B2GP-PLYP-D3(BJ) less sure.", "ωB97M-V": 9.51, "PBE0-D3(BJ)": 9.37, "r²SCAN-D4": 9.27, "B2GP-PLYP-D3(BJ)": 9.66, "CCSD(T)": 9.58}], "agreement": {"margin": 0.05, "all methods": {"on_each_member's_sign": {"agree": 3, "disagree": 0}, "on_each_pair's_order": {"agree": 3, "disagree": 0}}, "PBE0-D3(BJ) against ωB97M-V": {"on_each_member's_sign": {"agree": 3, "disagree": 0}, "on_each_pair's_order": {"agree": 3, "disagree": 0}, "mean_difference": -0.08, "mean_absolute_difference_as_percent_of_the_mean_size": 0.9, "mean_absolute_difference_in_changes_between_members_as_percent_of_their_mean_size": 8.8}, "r²SCAN-D4 against ωB97M-V": {"on_each_member's_sign": {"agree": 3, "disagree": 0}, "on_each_pair's_order": {"agree": 3, "disagree": 0}, "mean_difference": -0.133, "mean_absolute_difference_as_percent_of_the_mean_size": 1.7, "mean_absolute_difference_in_changes_between_members_as_percent_of_their_mean_size": 22.8}, "B2GP-PLYP-D3(BJ) against ωB97M-V": {"on_each_member's_sign": {"agree": 3, "disagree": 0}, "on_each_pair's_order": {"agree": 3, "disagree": 0}, "mean_difference": 0.297, "mean_absolute_difference_as_percent_of_the_mean_size": 3.3, "mean_absolute_difference_in_changes_between_members_as_percent_of_their_mean_size": 56.1}, "CCSD(T) against ωB97M-V": {"on_each_member's_sign": {"agree": 3, "disagree": 0}, "on_each_pair's_order": {"agree": 3, "disagree": 0}, "mean_difference": 0.0467, "mean_absolute_difference_as_percent_of_the_mean_size": 1.0, "mean_absolute_difference_in_changes_between_members_as_percent_of_their_mean_size": 16.7}}}, {"quantity": "the adiabatic ionisation energy, in eV", "methods_and_checks": ["Single points in PySCF, in a triple-zeta basis with diffuse functions (quadruple zeta for CCSD(T)), on ωB97X-D3(BJ) structures, with a shared spin–orbit shift and, unless the value is vertical, zero-point energy. A member may never have been made. Each ion has the lowest form that any start reached. Other isomers weren't searched for, and may lie lower. The check that follows covers only the members that are marked as within it. On 23 measured adiabatic ionisation energies of transition metals' compounds (small oxides, carbonyls, Cp compounds and three monofluorides), ωB97M-V is off by a mean of 0.22 eV (2.9%), which passes the limit of 5% that was set beforehand, as do its trends."], "members": [{"member": "RuS", "note": "The quartet of RuS⁺ lies too close to its sextet to be sure of its spin.", "ωB97M-V": 8.34, "PBE0-D3(BJ)": 8.31, "r²SCAN-D4": 8.37, "B2GP-PLYP-D3(BJ)": 8.42, "CCSD(T)": 8.28}, {"member": "RuS2", "note": "RuS2⁺ has 1 new S–S contact at a bonding distance (1.92 Å). So this value isn't comparable with an intact ion's. ωB97M-V is 0.83 eV from CCSD(T) for this value, so the main value is unsure. CCSD(T) is unsure, since its triples move it by 0.70 eV for this value. Its own record has more doubts.", "ωB97M-V": 7.36, "PBE0-D3(BJ)": 7.69, "r²SCAN-D4": 8.24, "B2GP-PLYP-D3(BJ)": 8.41, "CCSD(T)": 8.19}, {"member": "RuS3", "note": "RuS3⁺ has 1 new S–S contact at a bonding distance (1.94 Å). So this value isn't comparable with an intact ion's. ωB97M-V is 0.86 eV from CCSD(T) for this value, so the main value is unsure. CCSD(T) is unsure, since its triples move it by 0.77 eV for this value. Its own record has more doubts.", "ωB97M-V": 7.96, "PBE0-D3(BJ)": 8.13, "r²SCAN-D4": 8.55, "B2GP-PLYP-D3(BJ)": 9.33, "CCSD(T)": 8.83}], "agreement": {"margin": 0.05, "all methods": {"on_each_member's_sign": {"agree": 3, "disagree": 0}, "on_each_pair's_order": {"agree": 1, "disagree": 1, "too_close_to_tell": 1}}, "PBE0-D3(BJ) against ωB97M-V": {"on_each_member's_sign": {"agree": 3, "disagree": 0}, "on_each_pair's_order": {"agree": 3, "disagree": 0}, "mean_difference": 0.157, "mean_absolute_difference_as_percent_of_the_mean_size": 2.2, "mean_absolute_difference_in_changes_between_members_as_percent_of_their_mean_size": 36.7}, "r²SCAN-D4 against ωB97M-V": {"on_each_member's_sign": {"agree": 3, "disagree": 0}, "on_each_pair's_order": {"agree": 2, "disagree": 1}, "mean_difference": 0.5, "mean_absolute_difference_as_percent_of_the_mean_size": 6.3, "mean_absolute_difference_in_changes_between_members_as_percent_of_their_mean_size": 86.7}, "B2GP-PLYP-D3(BJ) against ωB97M-V": {"on_each_member's_sign": {"agree": 3, "disagree": 0}, "on_each_pair's_order": {"agree": 1, "disagree": 1, "too_close_to_tell": 1}, "mean_difference": 0.833, "mean_absolute_difference_as_percent_of_the_mean_size": 10.6, "mean_absolute_difference_in_changes_between_members_as_percent_of_their_mean_size": 131.6}, "CCSD(T) against ωB97M-V": {"on_each_member's_sign": {"agree": 3, "disagree": 0}, "on_each_pair's_order": {"agree": 2, "disagree": 1}, "mean_difference": 0.547, "mean_absolute_difference_as_percent_of_the_mean_size": 7.4, "mean_absolute_difference_in_changes_between_members_as_percent_of_their_mean_size": 94.9}}}, {"quantity": "the adiabatic electron affinity, in eV", "methods_and_checks": ["Single points in PySCF, in a triple-zeta basis with diffuse functions (quadruple zeta for CCSD(T)), on ωB97X-D3(BJ) structures, with a shared spin–orbit shift and, unless the value is vertical, zero-point energy. A member may never have been made. Each ion has the lowest form that any start reached. Other isomers weren't searched for, and may lie lower. The check that follows covers only the members that are marked as within it. On 36 measured adiabatic electron affinities of transition metals' compounds (mostly oxides and carbonyls, with only two halides), ωB97M-V is off by a mean of 0.20 eV (9.8%), which passes the limit of 12% that was set beforehand, as do its trends."], "members": [{"member": "RuS", "note": "In the reference determinant of B2GP-PLYP-D3(BJ), RuS⁻ is a mixture of spins (⟨S²⟩ is 4.08, against 3.75 for a pure quartet), which makes B2GP-PLYP-D3(BJ) less sure.", "ωB97M-V": 1.65, "PBE0-D3(BJ)": 1.52, "r²SCAN-D4": 1.6, "B2GP-PLYP-D3(BJ)": 1.48, "CCSD(T)": 1.72}, {"member": "RuS2", "note": "The methods disagree on the spin of RuS2⁻: the doublet is lower in B2GP-PLYP-D3(BJ), by up to 0.05 eV. The relaxed RuS2⁻ is taken as the quartet in every method. The quintet of RuS2 lies too close to its triplet to be sure of its spin.", "ωB97M-V": 2.69, "PBE0-D3(BJ)": 2.66, "r²SCAN-D4": 2.57, "B2GP-PLYP-D3(BJ)": 2.3, "CCSD(T)": 2.46}, {"member": "RuS3", "note": "The double hybrid lies 0.70 eV outside the other functionals' range for this value. Either side may be wrong, as where one determinant describes a species badly. In B2GP-PLYP-D3(BJ) the adiabatic affinity is above the vertical detachment energy, by up to 0.14 eV in electronic energy, which a method's own lowest structures and states couldn't give. These are single points on ωB97X-D3(BJ)'s, so at least one of the two values is poor there. Its own record has more doubts.", "ωB97M-V": 3.12, "PBE0-D3(BJ)": 3.13, "r²SCAN-D4": 3.06, "B2GP-PLYP-D3(BJ)": 2.35, "CCSD(T)": 2.87}], "agreement": {"margin": 0.05, "all methods": {"on_each_member's_sign": {"agree": 3, "disagree": 0}, "on_each_pair's_order": {"agree": 2, "disagree": 0, "too_close_to_tell": 1}}, "PBE0-D3(BJ) against ωB97M-V": {"on_each_member's_sign": {"agree": 3, "disagree": 0}, "on_each_pair's_order": {"agree": 3, "disagree": 0}, "mean_difference": -0.05, "mean_absolute_difference_as_percent_of_the_mean_size": 2.3, "mean_absolute_difference_in_changes_between_members_as_percent_of_their_mean_size": 9.5}, "r²SCAN-D4 against ωB97M-V": {"on_each_member's_sign": {"agree": 3, "disagree": 0}, "on_each_pair's_order": {"agree": 3, "disagree": 0}, "mean_difference": -0.0767, "mean_absolute_difference_as_percent_of_the_mean_size": 3.1, "mean_absolute_difference_in_changes_between_members_as_percent_of_their_mean_size": 4.8}, "B2GP-PLYP-D3(BJ) against ωB97M-V": {"on_each_member's_sign": {"agree": 3, "disagree": 0}, "on_each_pair's_order": {"agree": 2, "disagree": 0, "too_close_to_tell": 1}, "mean_difference": -0.443, "mean_absolute_difference_as_percent_of_the_mean_size": 17.8, "mean_absolute_difference_in_changes_between_members_as_percent_of_their_mean_size": 40.8}, "CCSD(T) against ωB97M-V": {"on_each_member's_sign": {"agree": 3, "disagree": 0}, "on_each_pair's_order": {"agree": 3, "disagree": 0}, "mean_difference": -0.137, "mean_absolute_difference_as_percent_of_the_mean_size": 7.4, "mean_absolute_difference_in_changes_between_members_as_percent_of_their_mean_size": 21.8}}}, {"quantity": "the peak of the total cross section for ionisation by electrons, in Å²", "methods_and_checks": ["The binary-encounter-Bethe (BEB) model, on PySCF's Hartree–Fock orbitals with its threshold moved to DFT's ionisation energy, or on G₀W₀'s levels from ωB97X-D3(BJ). Both have core potentials beyond Ne. On 1 measured peak cross section of a transition metal's compound, BEB on Hartree–Fock's levels is off by 0.30 Å² (2.0%), but that is too few to judge."], "members": [{"member": "RuS", "BEB on Hartree–Fock's levels": 10.4, "BEB on G₀W₀'s levels": 11.5}, {"member": "RuS2", "note": "The quintet of RuS2 lies too close to its triplet to be sure of its spin.", "BEB on Hartree–Fock's levels": 12.1, "BEB on G₀W₀'s levels": 13.8}, {"member": "RuS3", "BEB on Hartree–Fock's levels": 14.9, "BEB on G₀W₀'s levels": 16.9}], "agreement": {"BEB on G₀W₀'s levels against BEB on Hartree–Fock's levels": {"on_each_member's_sign": {"agree": 3, "disagree": 0}, "on_each_pair's_order": {"agree": 3, "disagree": 0}, "mean_difference": 1.6, "mean_absolute_difference_as_percent_of_the_mean_size": 12.8, "mean_absolute_difference_in_changes_between_members_as_percent_of_their_mean_size": 20.0}}}, {"quantity": "the mean static electronic polarisability, in Å³", "methods_and_checks": ["ωB97M-V without its VV10 term, in PySCF, with all electrons in x2c-TZVPPall and diffuse functions. The polarisability is the electronic part alone, from the dipole in small static fields. The check that follows covers only the members that are marked as within it. On 16 measured polarisabilities (of hydrides, halides, three metallocenes and OsO4), ωB97M-V is off by a mean of 0.31 Å³ (3.6%), which passes the limit of 6% that was set beforehand, as do its trends."], "members": [{"member": "RuS", "ωB97M-V": 9.37}, {"member": "RuS2", "note": "The quintet of RuS2 lies too close to its triplet to be sure of its spin.", "ωB97M-V": 13.3}, {"member": "RuS3", "ωB97M-V": 15.8}]}]}